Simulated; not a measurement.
{"formula": "Ba2CaWO6", "space_group": "I4/m", "property": "lattice thermal conductivity", "of": {"temperature_K": 600}, "method": {"name": "the phonons' Boltzmann equation with three-phonon, four-phonon and isotope scattering, and wave-like tunnelling between branches, on forces from r²SCAN", "program": "The DFT code, phono3py 4.13 and FourPhonon 1.3, with our own scripts for the force constants", "known_error": "In our tests near 300 K, some in PBEsol, crystals that were too anharmonic for this method or had imaginary modes came out at 0.3 to 4 times the measured value."}, "notes": ["An element's sites are numbered in the order in which the structure lists them.", "Wavevectors q are in the reciprocal axes of the conventional cell.", "The values leave out spin–orbit coupling.", "The remaining notes are on the crystal's structure and ground state.", "In a wide-gap oxide of Ti, V, Nb, Ta, Mo or W, the gap in r²SCAN is typically 0 to 15% below the measured edge of absorption, by our tests."], "caution": "Some of these results are doubtful; see the notes after them.", "structure": {"cell": {"a": 5.928, "c": 8.44}, "sites": [["Ba", "4d", 0, 0.5, 0.25], ["Ca", "2a", 0, 0, 0], ["W", "2b", 0, 0, 0.5], ["O", "4e", 0, 0, 0.2716], ["O", "8h", 0.2442, 0.2998, 0]], "relaxed_in": "r²SCAN", "starting_structure": "a measured one from the Crystallography Open Database"}, "values": {"conductivity_W_per_m_K": null}, "ground_state": {"method": "r²SCAN", "program": "dft", "energy_above_hull_meV_per_atom": 0, "magnetic_order": "none"}, "notes_on_the_results": {"notes": ["The conductivity isn't settled, since at 600 K the calculated widths of its phonons are on average 12.5% of their frequencies, and we trust this perturbation theory only up to 8%. Without four-phonon scattering, whose calculated rates are unsure once they are so high, the mean width would be 6.8%. The fitted force constants give no imaginary phonon.", "The solution itself came to 0.97 W/(m K), as a mean over directions. That and the figures below may be far off, and count as no values. In our tests, crystals that were too anharmonic mostly came out at 0.4 to 0.9 times their measured conductivities, but CuI at 4 times. The force constants were fitted to the forces in 128 randomly displaced supercells, with Born charges found by perturbation theory with r²SCAN.", "By direction, the solution came to 0.96 W/(m K) in the plane of a and b, and 0.98 along c.", "The heat capacity is 2.63 MJ/(m³ K). In displacements as large as classical thermal motion's, the cubic forces are 21% of the harmonic ones. The strongest bonds set that figure, which says little of a loosely held atom. Over all the modes, most of which carry little heat, the phonons' widths are on average 12.5% of their frequencies, and would be 6.8% without four-phonon scattering. Four-phonon collisions make 39% of the scattering of those that carry the heat.", "Half of the heat is carried by phonons below 112 cm⁻¹, and nine tenths below 377, in a spectrum that reaches 826 and whose widest gap runs from 443 to 564. Half is carried by free paths of over 0.67 nm, in modes that hold 8.8% of the heat capacity. Half is carried by phonons that are faster than 1.9 km/s, and half by those that live longer than 0.41 ps. These medians follow whichever modes still carry the heat, so more scattering can raise them.", "By frequency, in steps of 50 cm⁻¹ from zero, the shares of the heat are 21, 24, 19, 3, 2, 8, 10, 8 and 3%, with 2% above 450. By branch, counted from the lowest at each wavevector, the first 6 carry 11, 19, 5, 7, 2 and 2%, and the other 24 together 55%.", "These are the 8 modes with the largest shares of the heat on this mesh of 810 wavevectors, each with its number of equivalent wavevectors, its frequency, speed and lifetime, and their joint share: branch 2 at q = (1/9, 0, 0), ×4, 21 cm⁻¹, 3.4 km/s, 4.1 ps, 2.2%; branch 4 at q = (1/9, 1/9, 0), ×4, 49 cm⁻¹, 5.2 km/s, 1.5 ps, 1.8%; branch 1 at q = (1/9, 0, 1/5), ×8, 29 cm⁻¹, 2.9 km/s, 1.7 ps, 1.5%; branch 3 at q = (1/9, 0, 0), ×4, 34 cm⁻¹, 5.4 km/s, 0.88 ps, 1.2%; branch 4 at q = (2/9, 1/9, 0), ×4, 72 cm⁻¹, 4.0 km/s, 1.9 ps, 1.1%; branch 2 at q = (1/9, 1/9, 0), ×4, 26 cm⁻¹, 2.9 km/s, 3.0 ps, 1.1%; branch 4 at q = (1/9, 2/9, 0), ×4, 74 cm⁻¹, 4.1 km/s, 1.6 ps, 1.0%; branch 2 at q = (1/9, 1/9, 1/5), ×8, 38 cm⁻¹, 2.8 km/s, 1.4 ps, 1.0%. The modes nearest Γ also stand for the longer waves that the mesh misses, so their shares, and those of the lowest frequencies, depend on the mesh. The four-phonon rates are sampled at random, so the lifetime and share of a mode that is scattered mostly that way can be far off.", "It would be 45% higher without four-phonon scattering, the same with one isotope of each element, and 1% lower by relaxation times, which treat every collision as resisting the flow. Tunnelling between modes gives 51% of it, or 0.49 W/(m K), which is left out of the shares of the heat above. Our own correction for the longest sound waves, which phono3py's mesh samples poorly, gives 3% of the conductivity. In grains of 100 nm, whose walls scatter every phonon, it is 0.96 W/(m K), or 99% as much. Of the heat in those grains, tunnelling aside, half is carried below 114 cm⁻¹ and nine tenths below 377, and the lowest three branches carry 34%. With the bulk crystal's tunnelling, the conductivity within such a grain is 0.94 W/(m K) along a, 0.94 along b and 0.98 along c. Tunnelling isn't calculated again for the mean values without four-phonon scattering, with one isotope of each element and in grains, but is held at 0.49 W/(m K).", "By the fitted force constants, the lowest optical mode at Γ is 31 cm⁻¹, with 98% of its kinetic energy on O (51% on O1 and 46% on O2); and the lowest mode of the waves that double the cell, at q = (1/2, 1/2, 0), is 57 cm⁻¹, with 55% of its kinetic energy on O (28% on O1 and 28% on O2) and 45% on Ba. Under 40 cm⁻¹ the fit can be off by tens of cm⁻¹, and can hide a weak instability.", "At 600 K its phonons are strongly damped. Heat then also shifts their frequencies, which is left out, and can change the value by a third or more.", "A separate calculation of its harmonic spectrum, by frozen waves, found no imaginary mode at its own wavevectors."]}, "run_times": {"this_property": ["Drawing of randomly displaced supercells: 2 s on 4 vCPUs (AMD EPYC).", "r²SCAN single point, 116 runs: from 7 s (30 atoms, 4 k-points) to 23 s (40 atoms, 2×2×2 k-mesh) on 4 vCPUs (AMD EPYC), summing to 32 min.", "r²SCAN single point, 16 runs (50 atoms): from 8 s (9 k-points) to 13 s (2×2×2 k-mesh) on 16 vCPUs (AMD EPYC), summing to 2.8 min.", "r²SCAN DFPT permittivity and Born charges with their ground state (10 atoms, 4×4×4 k-mesh, further k-points of its own for the field's response): 8 s on 16 vCPUs (AMD EPYC).", "phono3py and FourPhonon, phonon Boltzmann transport with three-phonon scattering and randomly sampled four-phonon processes, after a fit of force constants to given forces (10 atoms, 810 three-phonon q-points): 2.9 min on 16 vCPUs (AMD EPYC).", "Together these used 3.7 vCPU-hours."]}}